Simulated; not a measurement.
{"formula": "Rb3LiCu2Br8", "space_group": "P-3m1", "property": "band gap", "method": {"name": "HSE06, without phonons or spin–orbit coupling", "program": "The DFT code, with its own PAW data", "known_error": "In our tests on 44 magnetic insulators of 3d metals, HSE06 missed the measured gap, mostly an edge of absorption, by 0.7 eV on average, and was usually too wide."}, "notes": ["The remaining notes are on the crystal's structure and ground state.", "Without a U, r²SCAN+rVV10 can turn an insulating oxide or halide with moments into a metal.", "r²SCAN+rVV10 can give a metal moments that are too large, or that the real one lacks, and can choose the wrong order."], "caution": "The crystal's structure or ground state is in some doubt; see the notes after the results.", "structure": {"cell": {"a": 7.231, "c": 9.533}, "sites": [["Rb", "1a", 0, 0, 0], ["Rb", "2d", "1/3", "2/3", 0.3829], ["Li", "1b", 0, 0, 0.5], ["Cu", "2d", "1/3", "2/3", 0.7961], ["Br", "2d", "1/3", "2/3", 0.0386], ["Br", "6i", 0.1628, 0.8372, 0.6832]], "relaxed_in": "r²SCAN+rVV10", "starting_structure": "a calculated one from the Alexandria database"}, "values": {"band_gap_eV": 0.95, "gap_type": null, "least_direct_gap_eV": null, "sizes_of_the_largest_moments_within_atomic_spheres_μB": {"Cu": 0.63}}, "ground_state": {"method": "r²SCAN+rVV10", "program": "dft", "energy_above_hull_meV_per_atom": 65, "band_gap_eV": 0.0, "magnetic_order": "ferromagnetic", "kind_of_order_is_decided_in_this_method": false}, "notes_on_the_results": {"notes": ["By itself the majority spin has a gap of 5.17 eV, and the minority spin one of 0.95.", "The band edges were sought over the whole zone, but the least direct gap wasn't.", "HSE06's state is the lowest that the DFT code found in a search among other orbitals, spin states and valences, in the ground state's cell and magnetic order.", "It lies 41 meV per atom below the state that HSE06 reaches without a search, which has no gap.", "Its orbitals appear to be complex ones, which carry currents even without spin–orbit coupling, since the DFT code gave up the symmetry between k and −k for them.", "Exact exchange can favour those in a structure that is held symmetric, whereas a distortion might favour real orbitals, with another gap.", "The search can miss a lower state, and doesn't try orders of the charges or orbitals that need a larger cell.", "The gap is from a k-mesh of 36 points, and changes by under 1% on one of 96.", "The structure was relaxed as a metal's, since r²SCAN+rVV10 leaves it no gap.", "The remaining notes are on the crystal's structure and ground state.", "The magnetic order is undecided, since the lowest states are too close to rank with confidence.", "The ground state's Fermi level lies about 0.2 eV below a gap of about 3.8 eV, with 2 holes between them for every 14 atoms."]}, "run_times": {"this_property": ["HSE06 single point (14 atoms, 36 k-points, spin-polarised): 35 s on 16 vCPUs (Intel Xeon).", "HSE06 search for a lower state of the electrons (14 atoms, 36 k-points, spin-polarised): 24 min on 16 vCPUs (Intel Xeon).", "HSE06 single point with a search for the band edges (14 atoms, 36 k-points, spin-polarised): 4.7 min on 16 vCPUs (Intel Xeon).", "HSE06 single point with a search for the band edges, on a denser k-mesh (14 atoms, 96 k-points, spin-polarised): 5.0 min on 16 vCPUs (Intel Xeon).", "Together these used 9.1 vCPU-hours."]}}